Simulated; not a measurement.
{"formula": "Bi2Sb2S3", "space_group": "R-3m", "property": "Seebeck coefficient against doping and temperature", "of": {"carriers": "holes"}, "method": {"name": "Boltzmann equation at a constant relaxation time, on r²SCAN's bands with spin–orbit coupling and without rVV10", "program": "The DFT code and BoltzTraP2 26.3.1", "known_error": "In our tests on 18 doped crystals with gaps under 1 eV in r²SCAN, it missed 76 measured coefficients by 24 μV/K in the median, and nine in ten by under 100. Our checks add no k-points between the lines that a note describes, so a value can occasionally be off by several times what they show, above all where many bands cross near an edge, as in a supercell."}, "notes": ["The undoped values hang on the gap, and the coefficient above all on the assumption that electrons and holes have the same relaxation time.", "Each mass is that of one parabolic band with as many holes and the same conductivity or Seebeck coefficient. Those are of the holes alone, and count the undoped crystal's own among them.", "The values without an axis are for grains of all orientations side by side.", "While one sign of carrier conducts, the coefficient depends on how the relaxation time changes with energy, and not on its length. The second set of values has scattering in proportion to the density of states, which in doped crystals missed measurements by more, nearly always falling short, and sometimes had the wrong sign.", "The highest power factor is sought among the dopings of 10¹⁷ to 10²¹ per cm³ that give the coefficient the carriers' own sign, and leave the Fermi level within 0.5 eV of the gap.", "Doping only moves the Fermi level in the static crystal's bands, which is crude at 10²¹ per cm³. Phonon drag and polarons are left out, and whether the crystal can be so doped or so heated isn't calculated.", "The remaining notes are on the crystal's structure and ground state.", "The ground state's two gaps alone don't show whether spin–orbit coupling has inverted the bands."], "caution": "Some of these results are doubtful; see the notes after them.", "structure": {"cell": {"a": 4.106, "c": 39.88}, "sites": [["Bi", "6c", 0, 0, 0.2882], ["Sb", "6c", 0, 0, 0.1467], ["S", "3a", 0, 0, 0], ["S", "6c", 0, 0, 0.4135]], "relaxed_in": "r²SCAN+rVV10", "starting_structure": "a calculated one, made by putting other elements into a structure from the Materials Project or the Crystallography Open Database and relaxing it with the learned potential PET-OMat"}, "values": {"net_doping_per_cm3": [1e+18, 1e+19, 1e+20, 1e+21], "seebeck_coefficient_microvolt_per_K": {"300 K": [270, 244, 107, 23], "600 K": [-10, 92, 180, 47], "900 K": [-35, -15, 120, 72]}, "seebeck_coefficient_with_scattering_by_density_of_states_microvolt_per_K": {"300 K": [142, 160, 22, 2], "600 K": [-43, 13, 76, 4], "900 K": [-29, -22, 37, 21]}, "seebeck_coefficient_by_axis_microvolt_per_K": {"a": {"300 K": [269, 246, 111, 27], "600 K": [-9, 95, 185, 51], "900 K": [-30, -10, 126, 76]}, "c": {"300 K": [275, 240, 98, 8], "600 K": [-16, 83, 164, 31], "900 K": [-54, -35, 97, 55]}}, "conductivity_over_relaxation_time_1e18_per_ohm_m_s": {"300 K": [0.24, 1.6, 11, 44], "600 K": [2.2, 2.3, 8.1, 38], "900 K": [6.4, 6.4, 8.1, 33]}, "conductivity_over_relaxation_time_by_axis_1e18_per_ohm_m_s": {"a": {"300 K": [0.27, 1.8, 13, 54], "600 K": [2.5, 2.6, 9.3, 46], "900 K": [7.4, 7.4, 9.5, 40]}, "c": {"300 K": [0.18, 1.2, 8.3, 24], "600 K": [1.5, 1.6, 5.5, 21], "900 K": [4.4, 4.3, 5.3, 18]}}, "undoped_seebeck_coefficient_microvolt_per_K": {"300 K": -13, "600 K": -23, "900 K": -37}, "undoped_seebeck_coefficient_with_scattering_by_density_of_states_microvolt_per_K": {"300 K": -106, "600 K": -48, "900 K": -30}, "undoped_seebeck_coefficient_by_axis_microvolt_per_K": {"a": {"300 K": -18, "600 K": -21, "900 K": -32}, "c": {"300 K": 1, "600 K": -28, "900 K": -56}}, "undoped_conductivity_over_relaxation_time_1e18_per_ohm_m_s": {"300 K": 0.17, "600 K": 2.2, "900 K": 6.4}, "undoped_conductivity_over_relaxation_time_by_axis_1e18_per_ohm_m_s": {"a": {"300 K": 0.2, "600 K": 2.5, "900 K": 7.4}, "c": {"300 K": 0.13, "600 K": 1.5, "900 K": 4.4}}, "undoped_carriers_of_each_sign_per_cm3": {"300 K": 4.8e+17, "600 K": 1.1e+19, "900 K": 4.8e+19}, "fermi_level_below_the_valence_band_top_eV": {"300 K": [-0.06, 0.0, 0.09, 0.24], "600 K": [-0.09, -0.06, 0.04, 0.23], "900 K": [-0.09, -0.08, -0.01, 0.21]}, "conductivity_mass_in_electron_masses": {"300 K": [0.17, 0.18, 0.25, 0.64], "600 K": [0.3, 0.3, 0.36, 0.75], "900 K": [0.47, 0.47, 0.5, 0.86]}, "seebeck_mass_in_electron_masses": {"300 K": [0.64, 0.66, 0.85, 0.77], "600 K": [0.88, 0.89, 0.95, 0.79], "900 K": [0.97, 0.97, 0.98, 0.85]}, "highest_power_factor_over_relaxation_time_1e10_W_per_m_K2_s": {"300 K": 13, "600 K": 28, "900 K": 29}, "doping_at_that_power_factor_per_cm3": {"300 K": 1e+20, "600 K": 2e+20, "900 K": 4e+20}, "seebeck_coefficient_at_that_power_factor_microvolt_per_K": {"300 K": 103, "600 K": 148, "900 K": 129}, "gap_of_these_bands_eV": 0.15}, "ground_state": {"method": "r²SCAN+rVV10", "program": "dft", "energy_above_hull_meV_per_atom": 36, "magnetic_order": "none"}, "notes_on_the_results": {"notes": ["The undoped crystal's own electrons and holes change the coefficient by 10 μV/K or more up to 10¹⁸ per cm³ at 300 K, up to 10²⁰ at 600 K and up to 10²⁰ at 900 K, and the second set's often at heavier doping and lower temperature too. Those values, of which some even have their sign reversed, hang on the gap, and on giving electrons and holes the same relaxation time. r²SCAN usually makes a gap too narrow. HSE06 gives these bands a gap of 0.20 eV.", "The bands have a gap of 0.15 eV, against an overlap of 0.09 eV without spin–orbit coupling.", "The sums count the calculated bands' states within 1.2 eV of the band edges, with BoltzTraP2's limit on the Fermi function's argument (fd._FD_XMAX) set to 60. For the second set, our script finds the mean squared velocity at each energy in bins of 0.005 meV, on up to eight randomly shifted k-meshes.", "BoltzTraP2 interpolated the bands from 3,543 k-points that symmetry leaves distinct, and misses further points near the edges by about 1 meV. The crystal's lattice planes lie up to 13.3 Å apart, so each k-point near a band edge was put on a line of 16 across the zone, at right angles to those planes. As a check, the sums were repeated with lines of half as many, and with a Fourier series that is smoother from one line to the next, and on a coarser mesh of the interpolated bands, each time with other random shifts. That changes the given tables of Seebeck coefficients and conductivities by 2% or less, with a coefficient's size taken as at least 86 μV/K and at most 500.", "If the real crystal has a gap, even HSE06 may leave it too narrow or closed, since the structure was relaxed without one, which can move the bonds that set it.", "The remaining notes are on the crystal's structure and ground state.", "The crystal's relaxation moved far from the starting structure.", "The ground state's bands, in r²SCAN+rVV10, touch or overlap only slightly, and that functional can close a real gap."]}, "run_times": {"this_property": ["r²SCAN single point, 2 runs (7 atoms): 3 s (64 k-points) and 8 s (256 k-points) on 4 vCPUs.", "r²SCAN single point with band energies, 5 runs (7 atoms, 128 k-points): from 8 s (bands at 20 k-points) to 16 s (bands at 90 k-points) on 4 vCPUs (AMD EPYC), summing to 57 s.", "r²SCAN single point with band energies (7 atoms, 128 k-points, bands at 443 k-points): 14 s on 16 vCPUs (AMD EPYC).", "r²SCAN+SOC single point with band energies, 4 runs (7 atoms, 98 k-points): from 9 s (bands at 30 k-points) to 30 s (bands at 263 k-points) on 16 vCPUs (AMD EPYC), summing to 75 s.", "r²SCAN+SOC single point with band energies, 13 runs (7 atoms, 98 k-points): from 1.7 min (bands at 234 k-points) to 5.1 min (bands at 233 k-points) on 4 vCPUs (Intel Xeon), summing to 46 min.", "BoltzTraP2, band interpolation and Boltzmann transport, 4 runs (7 atoms, 6 bands): from 73 s (1,783 irreducible k-points) to 3.0 min (3,543 irreducible k-points) on 4 vCPUs (AMD EPYC), summing to 8.0 min.", "Together these used 4.1 vCPU-hours."]}}